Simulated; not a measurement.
{"formula": "Rb3PrTb2S6", "space_group": "C2/m", "property": "band gap", "method": {"name": "HSE06, without phonons or spin–orbit coupling", "program": "our DFT code", "known_error": "In our tests on six semiconductors with 4f electrons in the core, HSE06's gap was narrower than the measured one, mostly an edge of absorption, by 0.35 eV on average and by up to 0.6."}, "notes": ["HSE06's band edges were sought on its k-mesh, at points where the ground state's bands lie at or near their edges, and where its own levels pointed to a narrower gap. So a place that symmetry doesn't fix is usually taken from those bands, and is only rough.", "Real 4f levels can lie within the gap, and absorb light below it.", "Coordinates of k are in the reciprocal axes of the conventional cell.", "The remaining notes are on the crystal's structure and ground state.", "Pr and Tb are calculated as trivalent, with their 4f electrons held in the core, so those moments and levels are left out. Their PAW files are pslibrary's, regenerated with an added f projector that was set by agreement with VASP."], "values": {"band_gap_eV": 3.15, "gap_type": "indirect", "valence_top_at": "Γ", "conduction_bottom_at": "zone-boundary point k = (0, 1, 0)", "least_direct_gap_eV": 3.5, "least_direct_gap_at": "near k = (0.5, 0.36, −0.47)"}, "structure": {"cell": {"a": 7.129, "b": 12.349, "c": 7.984, "beta": 107.33}, "sites": [["Rb", "2a", 0, 0, 0], ["Rb", "4g", 0, 0.335, 0], ["Pr", "2d", 0, 0.5, 0.5], ["Tb", "4h", 0, 0.1668, 0.5], ["S", "4i", 0.2226, 0, 0.6965], ["S", "8j", 0.2372, 0.3285, 0.6969]], "relaxed_in": "r²SCAN+rVV10", "starting_structure": "a calculated one from the Alexandria database"}, "ground_state": {"method": "r²SCAN+rVV10", "program": "our DFT code", "energy_above_hull_meV_per_atom": 4, "band_gap_eV": 2.56, "magnetic_order_without_4f_moments": "none"}, "run_times": {"this_property": ["Our DFT code, HSE06 single point with band energies (12 atoms, 30 k-points, bands at 5 k-points): 2.6 min on 16 vCPUs (Intel Xeon)."]}}